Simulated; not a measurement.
{"formula": "PdAgZn6", "space_group": "P-6m2", "property": "optical response and colour of a metal", "method": {"name": "r²SCAN", "program": "dft", "known_error": "In our tests on 21 metals, its reflectance near 633 nm missed the measured one by 4 percentage points in the median, but by 19 to 28 in copper, TiN and AuAl₂, and in an earlier test by 38 in VN."}, "notes": ["The spectrum is that of independent particles, without local fields or spin–orbit coupling. The free electrons' damping isn't calculated, but taken as 0.1 eV. The transitions between bands are smeared by 0.1 eV, and their lifetimes, which would smooth peaks and dips, are left out.", "A reflectance is a flat surface's at normal incidence, and the colour is that of its mirror reflection in daylight. They and ε are means over polarisations. The film is free-standing and has that mean ε, and the sunlight is AM1.5G. The sphere is far smaller than the wavelength, and a value for a range is a mean over photon energy. The dip is the lowest clear local minimum from 390 to 750 nm, and its place is only rough.", "The lowest plasmon is taken as the first energy at which ε₁ rises through zero with an ε₂ under 2, or under 5 if that zero is sharp. The strongest peak of energy loss can lie far higher. Over 8 eV ε₁ often grazes zero, so the plasmon can be many eV wide, and another zero could have counted. Its energy hasn't been tested against measurement."], "structure": {"cell": {"a": 5.476, "c": 4.406}, "sites": [["Pd", "1a", 0, 0, 0], ["Ag", "1d", "1/3", "2/3", 0.5], ["Zn", "3j", 0.5026, 0.4974, 0], ["Zn", "3k", 0.8344, 0.1656, 0.5]], "relaxed_in": "r²SCAN", "starting_structure": "a calculated one from the Alexandria database"}, "values": {"unscreened_plasma_energy_of_free_electrons_eV": 8.49, "least_unscreened_plasma_energy_over_polarisations_eV": 8.24, "polarisation_of_plasmon_and_onset": "none, as they are those of the mean ε", "lowest_plasmon_eV": 12.34, "interband_onset_eV": null, "reflectance_percent": {"450 nm": 57, "550 nm": 42, "633 nm": 80, "650 nm": 82}, "permittivity_at_633_nm": {"ε1": -11, "ε2": 5.6}, "dip_in_reflectance": {"wavelength_nm": 550, "reflectance_percent": 41}, "interband_ε2": {"0.5 eV": 76, "0.75 eV": 21, "1 eV": 12, "1.25 eV": 8.3, "1.5 eV": 6.3, "2 eV": 4.6, "3 eV": 17, "5 eV": 4.1}, "plasmonic_quality_−ε1/ε2_at_633_nm": 2.0, "colour_CIELAB": {"L*": 77, "a*": 22, "b*": -4, "C*": 22}, "sunlight_absorbed_by_an_opaque_piece_percent": 22, "daylight_through_a_10_nm_film_percent": 43, "width_of_hyperbolic_range_eV": 0.0, "absorption_of_a_small_sphere_in_water_um2_per_um3": {"400 to 700 nm": 18, "700 to 1350 nm": 1.5}, "mean_interband_ε2_from_800_to_2500_nm": 19}, "ground_state": {"method": "r²SCAN", "program": "dft", "energy_above_hull_meV_per_atom": 31, "magnetic_order": "none"}, "notes_on_the_results": {"notes": ["The free electrons' plasma energy is 8.49 eV (8.2 across c and 9.0 along c). The mean ε₁ first rises through zero at 2.28 eV, but with an ε₂ of 9.7 that is too damped to count as a plasmon. The lowest zero that is sharp, or has little loss, is the plasmon at 12.34 eV.", "Up to 8 eV, the mean ε₂ of the transitions between bands has a local peak of 17 at 2.8 eV. It is already over 1 at 0.3 eV, the lowest energy that is looked at, so no onset is given. A clear window, in which it stays under 1 just above the plasmon, is looked for only where the plasmon lies under 5 eV.", "At 633 nm, depending on the polarisation, it reflects 81% across c and 76% along c, a contrast of 5 points.", "Between 0.5 and 5 eV, a small sphere of it in water absorbs with its most prominent peak at 2.12 eV, where its cross-section for each volume is 41 μm² per μm³ and ε is −3.8 + 4.3i for the polarisation that absorbs most. By 5 eV that cross-section has risen further, to 126. The sphere's plasmon needs ε₁ near −3.5 and a small ε₂.", "From 2.20 eV to 2.60 eV, ε₁ is negative for one polarisation and positive for another. But to count as hyperbolic it has to be larger in size than ε₂ in both, and no such range is 0.05 eV wide. Within that stretch it comes nearest at 2.32 eV, where ε is 3.0 + 11i across c and −4.5 + 12i along c.", "The remaining notes are on the crystal's structure and ground state.", "The crystal's relaxation began in space group Amm2 with 8 atoms in the primitive cell, and ended within 0.03 Å of the higher symmetry of space group P-6m2."]}, "run_times": {"this_property": ["r²SCAN single point with independent-particle optics (8 atoms, 480 k-points, 120-point k-mesh for the optics, 97 bands, k·p interpolation between the k-points): 66 s on 4 vCPUs (AMD EPYC)."]}}